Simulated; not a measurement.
{"material": "amorphous SiO₂/largely crystalline HfO₂ with an oxide layer of 50% Ac and 50% Zr", "family": "dipole layers between amorphous silica and largely crystalline hafnia", "design": {"dopant": "Zr", "codopant": "Ac", "share": 50}, "added_cations_1e14_per_cm2": {"Ac": 3.63, "Zr": 3.63}, "method": "Learned potentials made this structure. NEP89 quenched the two films, and PET-MAD relaxed them, and then, with every mass set to 25 u, melted the middle of the stack at 5000 K, held it at 3200 K for 4.5 ps, cooled it to 1400 K in 9 ps and then to 100 K, and relaxed it. r²SCAN at 500 eV (PAW, Γ point, dipole correction) then relaxed it for up to 12 steps, towards 0.12 eV/Å. Atoms tagged 0 stayed where the potentials put them, and those tagged 2 moved as one body. The undoped stacks' and crystalline oxides' values were calculated beforehand in the DFT code, with the same PAW files. A threshold shift is the vacuum step of a blank, which is the same stack with a layer of HfO₂, less this stack's.", "check_against_measurements": "This method missed its check: for six elements, differences between mean shifts were 0.32 V off, where 0.25 was allowed and predicting no change gives 0.44. That supports a large change's direction, and not its size. The other quantities are unchecked. No measured shift was compared for Ac. No measured shift was compared for Zr.", "limits": "There is no silicon channel, gate metal or fixed charge, and the layer was put at the interface by hand. The potentials have no explicit long-range electrostatics. PET-MAD's energies favour large dipoles more than r²SCAN's do, so it probably exaggerates differences between layers. The slab's free faces can set its gap. The melt's height is fixed by an assumed volume for each oxide, which the added thickness mostly repeats.", "note": "This is one small glass. Its step scatters from glass to glass by 0.6 to 1.2 V, depending on the layer, so only the mean of many is a prediction. A state's shares are as the DFT code divides it among the atoms, and another division would give other shares.", "zero_of_the_shifts": "The blank only adds HfO₂ to HfO₂, which should shift nothing, yet its vacuum step lies 0.26 ± 0.05 V from that of the stack with no layer, for an unknown cause. So the zero of these shifts is unsure by about that much, and those from the blank were mostly more negative than the measured ones.", "threshold_shift_of_all_cells_V": {"mean": -0.488, "standard_error": 0.071, "cells": 126, "mean_from_the_stack_with_no_layer": -0.225}, "r2SCAN": {"vacuum_step_hafnia_less_silica_eV": -1.164, "slab_gap_eV": 4.408, "highest_filled_state_shares": {"Si": 0.0, "O": 0.95, "Hf": 0.02, "Ac": 0.01, "Zr": 0.01}, "lowest_empty_state_shares": {"Si": 0.0, "O": 0.42, "Hf": 0.53, "Ac": 0.01, "Zr": 0.03}, "threshold_shift_V": 0.202, "largest_force_left_eV_per_angstrom": 0.31, "dopants": {"Ac": {"effective_coordination_number": 5.9, "oxygen_bond_angstrom": 2.538, "share_of_its_oxygens_on_Si": 0.43, "share_of_its_oxygens_on_Hf": 0.57}, "Zr": {"effective_coordination_number": 5.4, "oxygen_bond_angstrom": 2.1, "share_of_its_oxygens_on_Si": 0.24, "share_of_its_oxygens_on_Hf": 0.71}}, "Si_O_Si_bridges": 43, "oxygens_on_one_Si": 10, "O_O_bonds": 0}, "structure_from_the_learned_potentials": {"cell_angstrom": [10.5, 10.5, 29.0], "elements": "Si O Si O O Si Si O Si O O O O Si O Si O O O O Si O Si O O Si Si Si O O O O Si O O Si O O O Si O O O Si O Si O O O O O O O Si Si O O O O O O O Si Si Si O Si O O Si O O Hf Hf Hf Hf Hf O O O Hf Hf O Hf Hf O O O O O O Hf O O O O O O Hf Hf O Hf O O O O O O Hf O O O Hf O Hf O Hf Hf O O O O O Hf O Hf O O O O O Hf Hf O Hf Hf O O O O O O O O O Ac O O Zr O O O O O O O Ac O O O Zr Ac Zr Ac Zr O", "tags": "1111001010010000000001011110000101010010101000101011001100011111111100112221222221112211211212121111121211121212221211212212121212211221211121221111111111111111111111", "positions_angstrom": [[7.305, 4.814, 8.924], [5.224, 3.369, 12.439], [3.094, 0.346, 14.963], [8.871, 9.369, 12.064], [0.617, 8.298, 5.576], [5.634, 7.336, 8.257], [5.94, 4.449, 11.487], [6.863, 6.361, 8.706], [10.006, 8.311, 11.528], [8.092, 10.269, 7.652], [0.619, 5.64, 5.712], [4.881, 5.681, 11.24], [3.835, 1.949, 5.086], [0.667, 4.243, 6.542], [4.625, 6.351, 7.431], [8.202, 0.136, 6.058], [4.425, 3.103, 7.327], [7.179, 9.641, 5.246], [0.771, 4.534, 8.14], [8.822, 2.155, 8.286], [4.677, 1.736, 8.166], [6.325, 4.008, 9.94], [8.435, 2.931, 6.92], [2.507, 8.805, 9.266], [7.232, 5.036, 12.258], [3.38, 6.225, 11.115], [2.747, 1.208, 10.477], [1.352, 7.004, 6.172], [7.817, 1.752, 5.935], [5.42, 7.312, 5.084], [9.778, 3.491, 6.22], [10.443, 8.848, 10.052], [3.579, 0.453, 5.729], [10.017, 1.354, 11.802], [2.006, 3.444, 6.109], [3.748, 8.9, 10.287], [9.753, 10.49, 5.578], [1.272, 7.04, 7.805], [3.465, 7.852, 11.509], [5.799, 8.831, 5.651], [5.014, 8.195, 9.53], [2.869, 7.014, 5.623], [2.036, 2.288, 11.527], [7.788, 0.97, 8.701], [6.238, 1.427, 8.49], [0.658, 9.84, 6.074], [8.725, 4.914, 9.697], [2.009, 0.063, 5.519], [0.453, 6.134, 10.148], [0.725, 9.852, 7.683], [8.05, 0.541, 10.222], [7.601, 1.087, 12.823], [3.978, 0.544, 7.307], [3.627, 3.347, 5.932], [9.726, 5.377, 10.858], [1.419, 0.58, 9.8], [5.976, 8.555, 7.244], [4.214, 4.76, 5.333], [7.401, 4.099, 7.443], [0.751, 8.294, 12.532], [9.251, 6.789, 11.693], [3.776, 1.982, 9.511], [0.476, 2.611, 12.12], [1.396, 5.852, 8.896], [8.603, 0.503, 11.754], [2.418, 5.816, 12.319], [1.103, 9.609, 9.2], [10.317, 4.048, 11.615], [4.566, 9.791, 5.168], [4.319, 6.324, 5.828], [1.5, 0.624, 15.322], [2.862, 5.831, 9.612], [6.882, 4.168, 22.384], [9.47, 2.415, 23.482], [4.219, 9.418, 23.475], [5.266, 6.013, 16.03], [9.472, 9.415, 23.48], [8.323, 0.669, 23.908], [5.473, 5.916, 21.899], [2.752, 5.917, 22.095], [1.636, 4.168, 22.386], [5.718, 5.673, 19.719], [3.98, 6.499, 19.399], [10.478, 2.486, 19.544], [9.469, 5.914, 23.482], [5.514, 4.171, 23.859], [9.466, 7.603, 19.208], [1.146, 4.109, 20.185], [0.263, 7.67, 23.848], [1.42, 6.22, 17.973], [3.765, 0.206, 16.446], [1.636, 7.669, 22.379], [6.549, 0.203, 15.8], [8.322, 4.168, 23.91], [9.581, 4.635, 18.627], [0.262, 4.164, 23.856], [0.905, 8.108, 15.39], [5.834, 1.487, 18.096], [2.853, 7.732, 18.416], [0.436, 2.476, 15.728], [7.104, 5.185, 15.344], [6.885, 7.663, 22.38], [6.8, 5.916, 17.926], [2.749, 2.42, 22.099], [4.928, 3.821, 19.169], [9.523, 1.04, 16.031], [7.103, 4.288, 20.344], [0.224, 2.41, 21.9], [6.475, 2.465, 19.703], [8.004, 5.914, 22.088], [6.606, 7.603, 20.2], [5.47, 2.426, 21.899], [6.886, 0.668, 22.381], [2.749, 9.419, 22.087], [0.203, 9.416, 19.699], [5.512, 0.67, 23.847], [7.911, 0.819, 17.318], [5.801, 9.379, 19.858], [8.323, 7.661, 23.908], [9.243, 6.436, 16.558], [7.998, 2.42, 22.094], [3.072, 7.672, 23.906], [0.998, 0.744, 20.196], [4.22, 2.42, 23.485], [1.463, 7.696, 20.197], [1.633, 0.668, 22.381], [6.732, 0.561, 20.363], [3.072, 0.666, 23.906], [3.977, 7.543, 16.732], [0.221, 9.419, 21.895], [5.513, 7.668, 23.851], [8.129, 7.74, 17.613], [8.245, 4.554, 16.963], [3.072, 4.171, 23.916], [4.221, 5.919, 23.484], [0.228, 5.906, 19.666], [5.472, 9.414, 21.892], [6.885, 9.427, 18.119], [1.885, 3.864, 16.094], [6.503, 7.798, 16.036], [0.228, 5.913, 21.902], [2.088, 6.026, 14.765], [0.263, 0.663, 23.854], [7.995, 9.415, 22.098], [3.817, 1.639, 14.331], [3.168, 4.018, 13.801], [0.851, 2.23, 17.81], [3.261, 9.426, 14.195], [0.192, 9.736, 16.426], [8.441, 2.18, 19.014], [0.795, 2.816, 13.693], [4.596, 4.111, 16.016], [3.685, 10.401, 10.946], [4.235, 9.306, 18.708], [9.84, 4.177, 15.723], [7.583, 2.735, 16.532], [6.384, 2.252, 14.392], [8.866, 9.017, 16.305], [9.508, 10.323, 18.407], [4.964, 6.394, 14.155], [5.316, 9.379, 16.695], [3.573, 2.645, 17.607], [2.211, 7.74, 13.725], [7.337, 6.847, 13.68], [0.713, 5.76, 16.145], [1.37, 9.204, 18.036]]}, "structure_after_r2SCAN": {"cell_angstrom": [10.5, 10.5, 29.0], "elements": "Si O Si O O Si Si O Si O O O O Si O Si O O O O Si O Si O O Si Si Si O O O O Si O O Si O O O Si O O O Si O Si O O O O O O O Si Si O O O O O O O Si Si Si O Si O O Si O O Hf Hf Hf Hf Hf O O O Hf Hf O Hf Hf O O O O O O Hf O O O O O O Hf Hf O Hf O O O O O O Hf O O O Hf O Hf O Hf Hf O O O O O Hf O Hf O O O O O Hf Hf O Hf Hf O O O O O O O O O Ac O O Zr O O O O O O O Ac O O O Zr Ac Zr Ac Zr O", "tags": "1111001010010000000001011110000101010010101000101011001100011111111100112221222221112211211212121111121211121212221211212212121212211221211121221111111111111111111111", "positions_angstrom": [[7.315, 4.812, 8.92], [5.147, 3.244, 12.302], [2.931, -0.048, 14.854], [9.024, 9.254, 12.047], [0.617, 8.298, 5.576], [5.634, 7.336, 8.257], [5.953, 4.35, 11.443], [6.863, 6.361, 8.706], [10.164, 8.178, 11.547], [8.092, 10.269, 7.652], [0.619, 5.64, 5.712], [4.969, 5.633, 11.149], [3.835, 1.949, 5.086], [0.667, 4.243, 6.542], [4.625, 6.351, 7.431], [8.202, 0.136, 6.058], [4.425, 3.103, 7.327], [7.179, 9.641, 5.246], [0.771, 4.534, 8.14], [8.822, 2.155, 8.286], [4.677, 1.736, 8.166], [6.364, 3.934, 9.893], [8.435, 2.931, 6.92], [2.569, 8.757, 9.228], [7.255, 4.894, 12.214], [3.45, 6.107, 11.043], [2.771, 1.134, 10.47], [1.352, 7.004, 6.172], [7.817, 1.752, 5.935], [5.42, 7.312, 5.084], [9.778, 3.491, 6.22], [10.536, 8.738, 10.049], [3.579, 0.453, 5.729], [9.989, 1.231, 11.522], [2.006, 3.444, 6.109], [3.767, 8.831, 10.3], [9.753, 10.49, 5.578], [1.272, 7.04, 7.805], [3.501, 7.725, 11.466], [5.799, 8.831, 5.651], [5.064, 8.192, 9.541], [2.869, 7.014, 5.623], [2.005, 2.214, 11.48], [7.788, 0.97, 8.701], [6.238, 1.427, 8.49], [0.658, 9.84, 6.074], [8.753, 4.924, 9.652], [2.009, 0.063, 5.519], [0.503, 6.065, 10.163], [0.725, 9.852, 7.683], [7.979, 0.376, 10.174], [7.655, 0.884, 12.772], [3.978, 0.544, 7.307], [3.627, 3.347, 5.932], [9.752, 5.307, 10.844], [1.472, 0.504, 9.765], [5.976, 8.555, 7.244], [4.214, 4.76, 5.333], [7.401, 4.099, 7.443], [0.941, 8.099, 12.5], [9.323, 6.691, 11.721], [3.797, 1.936, 9.525], [0.396, 2.458, 11.991], [1.418, 5.837, 8.887], [8.63, 0.329, 11.667], [2.466, 5.598, 12.179], [1.148, 9.534, 9.18], [10.307, 3.936, 11.551], [4.566, 9.791, 5.168], [4.319, 6.324, 5.828], [1.294, 0.14, 15.059], [2.911, 5.784, 9.529], [6.563, 3.544, 22.188], [9.151, 1.79, 23.286], [3.9, 8.793, 23.279], [5.045, 5.59, 15.853], [9.153, 8.79, 23.284], [8.004, 0.044, 23.712], [5.154, 5.291, 21.703], [2.433, 5.293, 21.899], [1.317, 3.544, 22.19], [5.463, 5.1, 19.519], [3.761, 6.039, 19.226], [10.182, 1.927, 19.342], [9.15, 5.289, 23.286], [5.194, 3.546, 23.663], [9.184, 6.929, 19.026], [0.88, 3.51, 20.016], [-0.056, 7.046, 23.652], [1.182, 5.643, 17.821], [3.464, -0.095, 16.409], [1.317, 7.044, 22.183], [6.255, -0.252, 15.613], [8.003, 3.544, 23.714], [9.32, 3.985, 18.44], [-0.056, 3.539, 23.66], [1.082, 7.838, 15.265], [5.589, 1.01, 17.915], [2.568, 7.204, 18.227], [0.16, 1.916, 15.549], [6.832, 4.764, 15.12], [6.566, 7.038, 22.184], [6.481, 5.392, 17.732], [2.43, 1.796, 21.903], [4.635, 3.254, 19.133], [9.258, 0.493, 15.883], [6.87, 3.694, 20.141], [-0.094, 1.786, 21.704], [6.19, 1.874, 19.557], [7.684, 5.289, 21.892], [6.346, 7.009, 20.05], [5.151, 1.802, 21.703], [6.567, 0.043, 22.185], [2.43, 8.794, 21.891], [-0.154, 8.722, 19.466], [5.193, 0.045, 23.651], [7.559, 0.357, 17.112], [5.496, 8.742, 19.64], [8.004, 7.036, 23.712], [9.022, 5.89, 16.405], [7.679, 1.795, 21.898], [2.754, 7.047, 23.71], [0.512, 0.095, 19.95], [3.901, 1.795, 23.289], [1.156, 7.123, 20.014], [1.314, 0.043, 22.185], [6.37, -0.061, 20.173], [2.753, 0.042, 23.71], [3.711, 7.062, 16.575], [-0.098, 8.794, 21.699], [5.194, 7.044, 23.656], [8.0, 7.458, 17.274], [7.929, 4.122, 16.783], [2.753, 3.547, 23.72], [3.902, 5.294, 23.288], [-0.057, 5.303, 19.462], [5.153, 8.789, 21.696], [6.517, 8.911, 17.88], [1.607, 3.34, 15.958], [6.287, 7.361, 15.867], [-0.091, 5.289, 21.706], [1.48, 5.527, 14.449], [-0.056, 0.038, 23.658], [7.676, 8.791, 21.902], [3.616, 1.245, 14.187], [2.961, 3.676, 13.662], [0.578, 1.642, 17.627], [3.45, 9.0, 14.313], [-0.006, 9.204, 16.136], [8.207, 1.437, 18.876], [0.59, 2.473, 13.585], [4.325, 3.733, 15.875], [3.696, 10.33, 10.974], [3.904, 8.807, 18.522], [9.532, 3.578, 15.586], [7.307, 2.279, 16.419], [6.175, 1.932, 14.208], [8.778, 8.265, 15.625], [9.033, 9.289, 17.949], [4.391, 6.116, 14.088], [4.929, 8.952, 16.456], [3.27, 2.205, 17.48], [2.336, 7.263, 13.716], [7.409, 6.695, 13.712], [0.448, 5.072, 16.005], [1.065, 8.66, 17.873]]}, "run_times": ["melt and quench of 2 cells with the learned potential PET-MAD, 64 runs (166 atoms): 3,029 to 5,940 s each on 4 vCPUs (AMD EPYC, Intel Xeon).", "r²SCAN relaxation, 128 runs (166 atoms): 300 to 3,095 s each on 16 vCPUs (AMD EPYC, Intel Xeon).", "HSE06 single point, 4 runs (166 atoms): 790 to 1,558 s each on 16 vCPUs (AMD EPYC, Intel Xeon)."]}